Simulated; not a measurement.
{"formula": "Mg6Ni2Ga", "space_group": "Immm", "property": "plasma frequency and Fermi velocity", "method": {"name": "r²SCAN", "program": "The DFT code and BoltzTraP2 26.3.1", "known_error": "In our tests on 28 metals, its plasma frequencies missed the measured ones by 13% in the median and were mostly too high, most of all in the magnets Fe and FeSn, at 1.7 and 2.6 times the measured."}, "notes": ["BoltzTraP2 interpolated the bands from 5373 irreducible k-points. The sums over the Fermi surface are at 300 K, without spin–orbit coupling. The plasma frequency is Drude's, unscreened. All electrons are taken to have one mean free path λ, which isn't calculated. Correlations that make electrons heavier are left out."], "structure": {"cell": {"a": 7.996, "b": 8.762, "c": 9.348}, "sites": [["Mg", "8l", 0, 0.1833, 0.1637], ["Mg", "8m", 0.301, 0, 0.2537], ["Mg", "8n", 0.3144, 0.2854, 0], ["Ni", "4e", 0.1913, 0, 0], ["Ni", "4i", 0, 0, 0.3787], ["Ga", "2b", 0, 0.5, 0.5], ["Ga", "2d", 0.5, 0, 0.5]], "relaxed_in": "r²SCAN", "starting_structure": "a calculated one from the Alexandria database"}, "values": {"plasma_frequency_eV": 4.16, "rms_fermi_velocity_1e5_m_per_s": 5.23, "resistivity_times_mean_free_path_1e-16_ohm_m2": 16.2, "lowest_plasma_frequency_eV": 3.71, "highest_plasma_frequency_eV": 4.47, "resistivity_times_mean_free_path_along_best_axis_1e-16_ohm_m2": 14.4, "resistivity_times_mean_free_path_along_worst_axis_1e-16_ohm_m2": 19.8}, "ground_state": {"method": "r²SCAN", "program": "dft", "energy_above_hull_meV_per_atom": 78, "magnetic_order": "none"}, "notes_on_the_results": {"notes": ["The plasma frequency is 4.47 eV along c, 4.26 along a and 3.71 along b, with a root mean square of 4.16. On their own k-mesh, these sums have 0.44 states per eV and atom at the Fermi level.", "The resistivity times λ is 14.4 × 10⁻¹⁶ Ω m² along c, 15.2 along a and 19.8 along b, with a harmonic mean of 16.2."]}, "run_times": {"this_property": ["r²SCAN single point with band energies, 16 runs (18 atoms, 144 k-points): from 6 s (bands at 46 k-points) to 2.2 min (bands at 1,074 k-points) on 16 vCPUs, summing to 13 min.", "BoltzTraP2, band interpolation and Boltzmann transport, 5 runs (18 atoms, 8 bands): from 3 s (46 irreducible k-points) to 29 s (1,963 irreducible k-points) on 4 vCPUs (AMD EPYC), summing to 50 s.", "BoltzTraP2, band interpolation and Boltzmann transport (18 atoms, 8 bands, 5,373 irreducible k-points): 91 s on 32 vCPUs (AMD EPYC).", "Together these used 4.2 vCPU-hours."]}}